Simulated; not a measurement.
{"formula": "SrCaBi2", "space_group": "P4/mmm", "property": "electric field gradients and quadrupole couplings", "method": {"name": "r²SCAN+rVV10", "program": "dft", "known_error": "In our tests on 74 crystals, 83 quadrupole couplings of various elements lay typically 10% from the measured ones, and within 25% four times in five, though small ones can be far off."}, "notes": ["The gradients are for atoms at rest. Vzz is the tensor's principal value of largest size. A coupling is the size of eQVzz/h, for the isotope's tabulated quadrupole moment Q (Stone, IAEA, INDC(NDS)-0833, 2021, and for Bi arXiv:2503.19488). The gradients are calculated with harder PAW data than usual, which can change the gradients at elements other than Bi by about a tenth.", "Spin–orbit coupling is left out, which can move the gradients at and beside Bi. In our tests it moved some heavy elements' by next to nothing, and Bi's in Bi₂Se₃ by over half."], "caution": "Some of these results are doubtful; see the notes after them.", "values": {"sites": {"Sr": {"Vzz_1e21_V_per_m2": -2.46, "asymmetry": 0.0, "isotope": "87Sr", "quadrupole_coupling_size_MHz": 18.1, "highest_NQR_line_MHz": 3.02}, "Ca": {"Vzz_1e21_V_per_m2": -0.83, "asymmetry": 0.0, "isotope": "43Ca", "quadrupole_coupling_size_MHz": 0.816, "highest_NQR_line_MHz": 0.175}, "Bi": {"Vzz_1e21_V_per_m2": -56.7, "asymmetry": 0.28, "Vzz_axis": "along c", "isotope": "209Bi", "quadrupole_coupling_size_MHz": 579, "highest_NQR_line_MHz": 95.9}}}, "structure": {"cell": {"a": 5.394, "c": 4.429}, "sites": [["Sr", "1a", 0, 0, 0], ["Ca", "1c", 0.5, 0.5, 0], ["Bi", "2e", 0, 0.5, 0.5]], "relaxed_in": "r²SCAN+rVV10", "starting_structure": "a calculated one from the Alexandria database"}, "ground_state": {"method": "r²SCAN+rVV10", "program": "dft", "energy_above_hull_meV_per_atom": 99, "magnetic_order": "none"}, "notes_on_the_results": {"notes": ["By Löwdin's projections, Bi's p orbital along the axis of Vzz holds 1.40 electrons, and the two across it 1.16 each on average. These counts move charge from anions to cations, so they compare only between sites with like neighbours, and to about 0.03 electron. In our tests such counts followed large changes of a gradient, but not always those of about 10%.", "At Sr and Ca, a coarser mesh of k-points may change the gradient by up to a quarter, or by 0.04 × 10²¹ V/m² where it is small."]}, "run_times": {"this_property": ["r²SCAN+rVV10 single point with electric field gradients, 2 runs (4 atoms, 800 eV cutoff): 17 s (3,146 k-points) and 32 s (7,650 k-points) on 16 vCPUs (AMD EPYC).", "r²SCAN+rVV10 single point (4 atoms, 1,620 k-points): 21 s on 4 vCPUs (AMD EPYC).", "Together these used 14 vCPU-minutes."]}}